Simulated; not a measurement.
{"material": "amorphous Si₅₄Al₄₆ oxynitride with 41% N", "family": "silicate glasses and oxynitrides", "design": {"base": "Si", "second": "Al", "second_percent": 46, "third": null, "third_percent": 0, "fourth": null, "fourth_percent": 0, "nitrogen": 41}, "nominal_atomic_percent": {"Al": 18.63, "N": 24.39, "O": 35.1, "Si": 21.87}, "method": "One cell of this glass, which learned potentials quenched from the melt and DFT then relaxed. One cell's values scatter about the glass's. Springs kept the hot anions from pairing. So fast a quench leaves more disorder than a real glass has, and the composition may really crystallise or unmix. VASP then calculated the cells in r²SCAN+rVV10 at one k-point, without spin. A cell counts as relaxed if no force is over 0.15 eV/Å. A learned potential proposes how the ions follow a strain or a field, and directions in which it slides are pinned. That can leave one cell's modulus a fifth too high. The moduli are Voigt's averages, an upper bound. Neighbours are counted within 1.32 times the cation's usual distance to its three nearest anions, and their means are over the cations. The mean bond length averages each kind of bond's median. The formation energy is from the elements' crystals and molecules, whose runs had their own cutoff and k-meshes, with no correction. The electrons' responses are plain r²SCAN's. The spectrum is of independent electrons on a finer mesh, with the empty bands raised by HSE06's shift. Tauc's line is fitted where α is 30,000 to 200,000 per cm, and no gap is given where it ends well below the cells' lowest transitions. The index is at 633 nm, from ε∞ in a finite field, with that spectrum's dispersion.", "check_against_measurements": {"summary": "Against measurements on dense films and bulk glasses of oxides and oxynitrides, this method's mean error, and its root-mean-square error in a change, were: density 1% low and 5% (45 cases); Young's modulus 18% low and 21% (29 cases); index 1% high and 3% (34 cases); dielectric constant κ 3% low and 37% (76 cases); Tauc gap 13% low and 23% (31 cases, and 1 with no value). Over amorphous materials of all sorts, they were 1% high and 2% for 50 bond lengths, and 1% high and 13% for 53 coordination numbers. No formation energy or thermal conductivity was compared.", "properties": {"density": {"bar": "met", "least_change_taken_as_resolved": "12%"}, "Young's modulus": {"bar": "missed, with an error in a change of 21% (23% among films), against a bar of 11% and 64% for predicting no change", "least_change_taken_as_resolved": "26%"}, "refractive index": {"bar": "missed, with an error in a change of 4.1% among films, against a bar of 3.5% and 19% for predicting no change", "least_change_taken_as_resolved": "7%"}, "dielectric constant κ": {"bar": "missed, with an error in a change of 37% (45% among films), against a bar of 15% and 90% for predicting no change", "least_change_taken_as_resolved": "45%"}, "Tauc gap": {"bar": "missed, with an error in a change of 23%, against a bar of 9% and 39% for predicting no change", "least_change_taken_as_resolved": "26%"}, "mean bond length": {"bar": "missed, with an error in a change of 2.7% among films, against a bar of 2% and 22% for predicting no change", "least_change_taken_as_resolved": "4%"}, "mean coordination number": {"bar": "missed, with an error in a change of 13% (15% among films), against a bar of 10% and 69% for predicting no change", "least_change_taken_as_resolved": "17%"}}}, "atoms_in_the_cell": {"Al": 18, "N": 24, "O": 35, "Si": 22}, "density_g_per_cm3": 2.836, "youngs_modulus_gpa": 154.472, "mean_coordination": 4.05, "mean_bond_length_angstrom": 1.745, "formation_energy_ev_per_atom": -2.217, "static_dielectric_constant": 7.338, "refractive_index": 1.763, "tauc_gap_ev": 5.586, "bulk_modulus_gpa": 98.798, "shear_modulus_gpa": 62.317, "electronic_dielectric_constant": 3.048, "hse06_gap_between_levels_at_gamma_ev": 4.742, "failures": [], "structure_from_the_learned_potential": {"cubic_cell_side_angstrom": 10.561, "positions_angstrom": {"Al": [[5.787, 0.497, 2.901], [0.818, 1.762, 7.091], [8.18, 2.418, 0.285], [0.822, 0.742, 10.073], [2.269, 7.052, 7.3], [6.261, 0.822, 8.992], [3.389, 7.51, 0.701], [2.726, 2.624, 0.095], [2.267, 0.52, 5.204], [7.752, 3.462, 5.741], [6.842, 6.382, 3.1], [3.67, 1.208, 8.364], [4.156, 5.142, 1.751], [8.363, 9.828, 1.037], [9.545, 7.091, 1.468], [0.088, 3.428, 1.44], [0.992, 3.197, 4.177], [10.491, 5.163, 9.968]], "N": [[7.337, 5.927, 9.928], [2.809, 1.402, 6.787], [6.088, 10.153, 4.466], [9.875, 7.008, 10.164], [2.879, 0.78, 10.078], [0.349, 7.214, 2.638], [5.495, 2.281, 3.288], [10.24, 10.226, 3.496], [10.197, 8.369, 5.223], [9.048, 0.954, 1.081], [0.548, 0.628, 5.767], [7.05, 3.547, 1.32], [8.618, 7.908, 7.785], [0.749, 7.854, 7.861], [8.44, 10.171, 5.902], [7.51, 8.59, 10.479], [4.474, 9.006, 0.562], [10.35, 2.542, 3.004], [5.223, 4.524, 8.908], [9.292, 3.982, 0.202], [3.004, 6.482, 2.16], [2.769, 2.239, 4.24], [3.51, 3.39, 1.565], [1.255, 3.47, 6.086]], "O": [[2.283, 6.957, 5.529], [4.744, 7.76, 4.697], [6.28, 8.728, 6.657], [7.234, 7.412, 4.466], [0.279, 4.654, 8.377], [8.058, 1.128, 3.613], [7.492, 10.358, 8.405], [7.0, 1.894, 5.855], [2.042, 7.677, 10.173], [9.388, 3.417, 6.335], [4.596, 6.142, 0.233], [5.413, 7.409, 8.688], [2.95, 3.18, 8.977], [7.304, 2.406, 9.272], [1.31, 4.758, 3.516], [0.235, 9.61, 10.156], [3.629, 8.329, 6.983], [3.927, 3.951, 6.585], [0.849, 5.076, 1.029], [8.255, 5.931, 1.943], [2.827, 9.552, 4.67], [5.589, 5.058, 2.856], [5.28, 2.034, 8.073], [7.477, 4.129, 4.116], [6.985, 4.155, 7.124], [2.934, 5.78, 8.217], [1.039, 2.299, 0.48], [0.248, 1.446, 8.633], [5.497, 0.881, 10.56], [6.684, 10.03, 1.774], [10.148, 5.928, 6.259], [4.824, 10.175, 8.337], [8.92, 8.559, 2.221], [6.045, 7.488, 2.046], [3.994, 0.65, 2.134]], "Si": [[0.636, 8.15, 9.559], [6.477, 3.6, 2.93], [3.859, 2.289, 2.811], [10.531, 4.441, 6.808], [9.517, 1.098, 2.776], [3.697, 4.393, 8.169], [7.363, 0.609, 5.022], [7.901, 4.87, 0.686], [10.033, 10.097, 5.238], [10.064, 7.489, 6.728], [1.469, 5.951, 2.465], [4.138, 0.108, 0.475], [7.857, 9.347, 7.255], [10.181, 8.499, 3.451], [3.288, 8.15, 5.237], [8.264, 7.403, 9.489], [6.108, 8.665, 0.988], [5.005, 8.681, 7.784], [6.157, 8.529, 4.886], [6.301, 3.348, 8.289], [5.659, 6.009, 9.548], [2.9, 2.896, 5.93]]}}, "structure_relaxed_by_dft": {"cubic_cell_side_angstrom": 10.54, "positions_angstrom": {"Al": [[5.78, 0.501, 2.897], [0.837, 1.759, 7.074], [8.165, 2.413, 0.284], [0.829, 0.743, 10.057], [2.267, 7.041, 7.283], [6.25, 0.82, 8.969], [3.381, 7.489, 0.714], [2.715, 2.625, 0.092], [2.267, 0.51, 5.184], [7.735, 3.465, 5.726], [6.836, 6.36, 3.103], [3.667, 1.214, 8.344], [4.146, 5.133, 1.752], [8.341, 9.803, 1.03], [9.535, 7.063, 1.469], [0.094, 3.426, 1.454], [0.976, 3.183, 4.185], [10.481, 5.153, 9.953]], "N": [[7.324, 5.912, 9.908], [2.814, 1.391, 6.762], [6.053, 10.138, 4.469], [9.858, 6.992, 10.144], [2.866, 0.775, 10.056], [0.355, 7.202, 2.646], [5.475, 2.278, 3.287], [10.204, 10.209, 3.483], [10.178, 8.361, 5.212], [9.019, 0.954, 1.08], [0.547, 0.643, 5.742], [7.031, 3.533, 1.315], [8.601, 7.884, 7.768], [0.75, 7.851, 7.847], [8.413, 10.151, 5.886], [7.487, 8.572, 10.452], [4.458, 8.985, 0.566], [10.313, 2.542, 3.012], [5.214, 4.512, 8.887], [9.281, 3.976, 0.207], [3.008, 6.475, 2.183], [2.762, 2.238, 4.23], [3.509, 3.388, 1.552], [1.265, 3.466, 6.085]], "O": [[2.276, 6.919, 5.514], [4.738, 7.724, 4.68], [6.263, 8.706, 6.641], [7.235, 7.399, 4.464], [0.276, 4.644, 8.361], [8.018, 1.13, 3.608], [7.475, 10.329, 8.39], [6.967, 1.905, 5.857], [2.038, 7.651, 10.164], [9.375, 3.409, 6.295], [4.585, 6.125, 0.237], [5.401, 7.396, 8.676], [2.951, 3.161, 8.945], [7.303, 2.401, 9.243], [1.307, 4.736, 3.517], [0.235, 9.595, 10.144], [3.619, 8.315, 6.955], [3.936, 3.946, 6.556], [0.85, 5.078, 1.037], [8.24, 5.914, 1.944], [2.806, 9.516, 4.635], [5.574, 5.048, 2.851], [5.277, 2.033, 8.049], [7.458, 4.136, 4.109], [6.99, 4.176, 7.113], [2.933, 5.77, 8.199], [1.036, 2.289, 0.493], [0.263, 1.445, 8.614], [5.482, 0.886, 10.533], [6.667, 10.011, 1.772], [10.132, 5.918, 6.242], [4.812, 10.16, 8.318], [8.91, 8.538, 2.206], [6.038, 7.468, 2.049], [3.981, 0.651, 2.128]], "Si": [[0.636, 8.132, 9.542], [6.456, 3.592, 2.923], [3.846, 2.29, 2.803], [10.516, 4.429, 6.787], [9.483, 1.1, 2.771], [3.696, 4.383, 8.142], [7.328, 0.614, 5.026], [7.884, 4.854, 0.685], [10.008, 10.09, 5.224], [10.045, 7.479, 6.712], [1.474, 5.943, 2.481], [4.126, 0.108, 0.473], [7.842, 9.32, 7.238], [10.157, 8.484, 3.447], [3.277, 8.114, 5.204], [8.244, 7.385, 9.469], [6.09, 8.643, 0.987], [4.992, 8.663, 7.769], [6.144, 8.511, 4.871], [6.3, 3.347, 8.265], [5.646, 5.993, 9.531], [2.906, 2.884, 5.91]]}}, "run_times": ["melt and quench on the learned potential PET-MAD-S 1.6 (with VASP's single points, to correct its pressure), 6 runs (99 to 101 atoms): 5,293 to 6,398 s each on 4 vCPUs (AMD EPYC).", "r²SCAN+rVV10 relaxation in VASP, 6 runs (99 to 101 atoms): 168 to 325 s each on 16 vCPUs (AMD EPYC, Intel Xeon).", "r²SCAN response to a field in VASP, 4 runs (99 to 101 atoms): 525 to 1,270 s each on 16 vCPUs (AMD EPYC, Intel Xeon).", "r²SCAN+rVV10 force constants in VASP, 4 runs (99 to 101 atoms): 338 to 796 s each on 16 vCPUs (AMD EPYC).", "r²SCAN+rVV10 elastic constants in VASP, 6 runs (99 to 101 atoms): 579 to 731 s each on 16 vCPUs (AMD EPYC, Intel Xeon).", "HSE06 levels in VASP, 4 runs (99 to 101 atoms): 78 to 301 s each on 16 vCPUs (AMD EPYC, Intel Xeon).", "r²SCAN optical spectrum in VASP, 4 runs (99 to 101 atoms): 279 to 508 s each on 16 vCPUs (AMD EPYC, Intel Xeon)."]}